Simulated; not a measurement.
{"formula": "HfNi5", "space_group": "F-43m", "property": "plasma frequency and Fermi velocity", "method": {"name": "r²SCAN", "program": "The DFT code and BoltzTraP2 26.3.1", "known_error": "In our tests on 28 metals, its plasma frequencies missed the measured ones by 13% in the median and were mostly too high, most of all in the magnets Fe and FeSn, at 1.7 and 2.6 times the measured."}, "notes": ["BoltzTraP2 interpolated the bands from 256 irreducible k-points. The sums over the Fermi surface are at 300 K, without spin–orbit coupling. The plasma frequency is Drude's, unscreened. All electrons are taken to have one mean free path λ, which isn't calculated. Correlations that make electrons heavier are left out.", "These are the figures of the magnetic order that is given, and can change much with that order.", "The remaining notes are on the crystal's structure and ground state.", "r²SCAN can give a metal moments that are too large, or that the real one lacks, and can choose the wrong order."], "caution": "The crystal's structure or ground state is in some doubt; see the notes after the results.", "values": {"plasma_frequency_eV": 2.84, "rms_fermi_velocity_1e5_m_per_s": 2.22, "resistivity_times_mean_free_path_1e-16_ohm_m2": 16.8, "spin_polarisation_of_current_percent": 17}, "structure": {"cell": {"a": 6.618}, "sites": [["Hf", "4a", 0, 0, 0], ["Ni", "4c", 0.25, 0.25, 0.25], ["Ni", "16e", 0.6237, 0.6237, 0.6237]], "relaxed_in": "r²SCAN", "starting_structure": "a calculated one from the Materials Project"}, "ground_state": {"method": "r²SCAN", "program": "dft", "energy_above_hull_meV_per_atom": 19, "magnetic_order": "ferromagnetic"}, "notes_on_the_results": {"notes": ["The mean plasma frequency is 2.17 eV for the majority spin and 1.83 eV for the minority spin, which add in squares. In these sums the two spins have 0.13 and 0.63 states per eV and atom, with root-mean-square velocities of 4.08 and 1.58 × 10⁵ m/s. With one relaxation time, the current's spin polarisation is 17%, in favour of the majority spin.", "The remaining notes are on the crystal's structure and ground state.", "Learned potentials relaxed some other structures of this formula and put them higher, and DFT didn't calculate them, so one may still be lower."]}, "run_times": {"this_property": ["r²SCAN single point with band energies, 2 runs (6 atoms, 12×12×12 k-mesh, spin-polarised): 37 s (bands at 45 k-points) and 43 s (bands at 104 k-points) on 4 vCPUs (AMD EPYC).", "r²SCAN single point with band energies, 3 runs (6 atoms, 12×12×12 k-mesh, spin-polarised): from 29 s to 33 s (both of those: bands at 320 k-points) on 16 vCPUs (AMD EPYC), summing to 93 s.", "BoltzTraP2, band interpolation and Boltzmann transport, 3 runs (6 atoms): from 6 s (12 bands, 45 irreducible k-points) to 7 s (13 bands, 256 irreducible k-points) on 4 vCPUs (AMD EPYC), summing to 19 s.", "Together these used 31 vCPU-minutes."]}}